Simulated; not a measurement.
{"material": "Pbca HfO₂(011) on Fm-3m Al(111)", "what": "A dielectric film's permittivity, and the inverse capacitance of its ideal interface, calculated in r²SCAN+rVV10", "check_against_measurements": "The interface capacitance from this method failed its check against measurements, so it is only an ideal, abrupt interface's and shouldn't be taken for a real device's. On six measured capacitors it did worse than guessing, being about 60 m²/F too low for two of amorphous Al₂O₃, for which sapphire stood in, and from 7 too low to 9 too high for the others. The permittivities were far better than guessing, but also missed the bars that were set beforehand: the static one through a few crystals with soft modes, and the electronic one narrowly.", "cell": {"method": "Both lattices are from r²SCAN+rVV10 in VASP, and the electrode is strained to fit the film. This is the pair's smallest fit, whose faces needn't be those that would grow. The learned potential PET-MAD, with D3's dispersion, relaxed 32 placings and chose the endings and how the two lie. r²SCAN+rVV10 in our DFT code then relaxed the stack to 0.01 eV/Å, within any symmetry that it nearly had, and with the electrode's last 3 Å held where that potential left it. The DFT runs have no spin. It wasn't searched for unstable modes, and nothing tests whether the two would react.", "film": {"bulk_lattice_lengths_A": [5.037, 9.968, 5.214], "atoms": 120, "thickness_between_outer_atoms_A": 22.7, "plane_at_the_interface_before_relaxing": "2 O and 2 Hf"}, "electrode": {"bulk_lattice_lengths_A": [3.978, 3.978, 3.978], "atoms": 40, "thickness_between_outer_atoms_A": 10.0, "plane_at_the_interface_before_relaxing": "8 Al", "strain_in_the_plane": "+3.4% and −0.0%"}, "shortest_distance_across": "1.83 Å, from the electrode's Al to the film's O"}, "definitions": "The permittivity is along the film's normal. For a film of thickness t, 1/C per area is t/(ε ε₀) plus this one interface's inverse capacitance, and a capacitor's other interface adds its own. t counts from where the film would begin if all its atoms had the density of its middle, and each Å by which that plane is moved into the film adds 11.29/ε m²/F. A negative value only means that the film acts thinner than t. The added oxide thickness is the same quantity in Å of SiO₂. The electrode's imperfect screening is included. A small part of that, the Fermi level's rise within its bands, was worked out from its levels outside the program. Here t counts from 0.95 Å above the electrode's highest atom. Our DFT code's own output counts t from the input's dielectric_boundary, midway between the two sides, and lacks that small part, so it prints another value.", "with_relaxed_ions": {"method": "r²SCAN+rVV10, on 5×3 k-points with 0.15 eV of Gaussian smearing. A charged sheet over the film draws in 3×10¹² electrons per cm², and the values come from a straight line through the potential's change in the film. The ions relax in its field, at 0 K, with the film free along its normal and in shear but clamped in its plane. Constant forces cancel those that the first relaxation left.", "program": "Our DFT code (PAW, 500 eV)", "known_error": "The permittivity was a median of 4% from measurements at room temperature, on 39 crystals, but four of the five measured above 30 came out 18 to 110% too high. The inverse capacitance failed its check, and in trials on about 40 stacks a thicker film, a tighter relaxation or an electrode's finer k-mesh moved it by up to 0.8 m²/F, but for one that then fell into another structure.", "warnings": ["Some of these results are doubtful; see the notes after them."], "errors_from_the_lines_bend_and_any_leak_alone": {"permittivity": 0.3, "inverse_capacitance_m2_per_F": 0.08}, "static_permittivity": 20.1, "inverse_interface_capacitance_m2_per_F": 0.1, "added_oxide_thickness_A": 0.0, "notes_on_the_results": {"warnings": ["The gate stack's results may be inaccurate because the permittivity varies by 1.2% near the middle of the film. Use a thicker film of one material."]}}, "with_frozen_ions": {"method": "r²SCAN+rVV10, on 5×3 k-points with 0.15 eV of Gaussian smearing. A charged sheet over the film draws in 3×10¹² electrons per cm², and the values come from a straight line through the potential's change in the film. The ions are frozen.", "program": "Our DFT code (PAW, 500 eV)", "known_error": "The permittivity was 5% too high on average, against 36 measured crystals. This inverse capacitance wasn't compared with measurements. A k-mesh twice as fine moved it by up to 0.3 m²/F on ten electrodes. VASP repeated it within 0.5 on five of the six stacks that had a value in both codes.", "errors_from_the_lines_bend_and_any_leak_alone": {"permittivity": 0.004, "inverse_capacitance_m2_per_F": 0.02}, "electronic_permittivity": 4.8, "inverse_interface_capacitance_m2_per_F": 0.6, "added_oxide_thickness_A": 0.2}, "bulk_crystal": {"method": "The dielectric response of the film's bulk crystal in r²SCAN+rVV10, along the film's normal, at 0 K and in a fixed cell", "program": "our DFT code", "known_error": "Against measurements, the electronic value was 5% too high on average (41 crystals). The static one was a median of 5% off (43), but up to 60% too high where a mode is soft, and over three times too high in rutile.", "pressure_at_this_lattice_GPa": 1.1, "static_permittivity": 19.6, "electronic_permittivity": 4.79}, "structure": {"about": "As relaxed above. The first 120 atoms are the film's.", "cell_in_the_plane_A": [[5.037, 0.0], [0.0, 11.249]], "symbols": "Hf O Hf O O O O O O Hf O Hf Hf O Hf O O O O O O Hf O Hf Hf O Hf O O O O O O Hf O Hf Hf O Hf O O O O O O Hf O Hf Hf O Hf O O O O O O Hf O Hf Hf O Hf O O O O O O Hf O Hf Hf O Hf O O O O O O Hf O Hf Hf O Hf O O O O O O Hf O Hf Hf O Hf O O O O O O Hf O Hf Hf O Hf O O O O O O Hf O Hf Al Al Al Al Al Al Al Al Al Al Al Al Al Al Al Al Al Al Al Al Al Al Al Al Al Al Al Al Al Al Al Al Al Al Al Al Al Al Al Al", "positions_A": "4.28 1.84 39.12; 0.53 3.09 39.91; 1.38 7.40 39.22; 2.40 8.99 39.78; 2.56 5.73 39.13; 0.09 5.73 39.02; 2.68 0.47 38.81; 0.13 0.02 38.98; 4.65 8.09 38.55; 3.68 9.90 38.52; 3.06 3.12 38.21; 1.29 4.21 38.43; 3.85 6.28 37.55; 2.07 7.51 37.38; 1.34 0.43 37.23; 0.36 2.26 37.43; 0.01 10.08 36.77; 2.55 10.00 36.75; 0.06 4.74 36.68; 2.55 4.87 36.50; 3.10 1.21 36.24; 3.74 3.16 36.18; 4.48 7.43 35.90; 1.22 8.57 35.84; 3.82 10.82 35.15; 0.65 0.61 35.16; 1.23 5.00 34.84; 1.88 6.92 34.72; 2.47 3.28 34.52; 5.01 3.20 34.45; 2.51 9.32 34.31; 5.02 9.25 34.18; 4.38 5.58 33.98; 3.76 7.52 33.91; 3.18 0.71 33.58; 1.28 1.73 33.59; 3.75 3.94 32.83; 1.85 4.99 32.82; 1.29 9.39 32.50; 0.66 0.08 32.44; 0.02 7.67 32.21; 2.54 7.62 32.10; 0.01 2.47 32.00; 2.53 2.42 31.88; 3.18 10.02 31.66; 3.80 0.70 31.58; 4.37 5.11 31.29; 1.24 6.15 31.27; 3.81 8.36 30.52; 0.66 9.40 30.50; 1.23 2.57 30.19; 1.86 4.50 30.11; 2.51 0.85 29.89; 5.03 0.79 29.79; 2.51 6.89 29.68; 5.03 6.83 29.57; 4.38 3.18 29.35; 3.75 5.12 29.27; 3.18 9.52 28.97; 1.29 10.57 28.95; 3.75 1.53 28.20; 1.86 2.57 28.18; 1.29 6.98 27.88; 0.66 8.92 27.80; 0.01 5.27 27.58; 2.53 5.20 27.47; 0.01 0.06 27.37; 2.54 11.25 27.26; 3.18 7.59 27.04; 3.81 9.53 26.96; 4.38 2.70 26.65; 1.23 3.74 26.63; 3.80 5.94 25.88; 0.66 6.99 25.86; 1.24 0.15 25.57; 1.86 2.08 25.49; 2.51 9.67 25.27; 5.03 9.62 25.16; 2.50 4.48 25.03; 5.02 4.42 24.94; 4.40 0.77 24.70; 3.75 2.70 24.63; 3.19 7.11 24.34; 1.30 8.15 24.32; 3.77 10.36 23.57; 1.88 0.15 23.58; 1.27 4.56 23.23; 0.66 6.50 23.18; 0.00 2.87 22.94; 2.52 2.80 22.83; 0.04 8.90 22.72; 2.57 8.80 22.61; 3.15 5.19 22.37; 3.83 7.10 22.32; 4.40 0.23 22.01; 1.22 1.30 22.03; 3.78 3.57 21.23; 0.59 4.65 21.20; 1.30 8.96 20.94; 1.92 10.90 20.94; 2.55 7.22 20.59; 5.05 7.31 20.55; 2.48 2.08 20.43; 5.01 2.03 20.40; 4.63 9.73 19.76; 3.74 0.36 19.97; 3.03 4.59 19.59; 1.26 5.74 19.60; 3.81 7.92 18.90; 1.99 8.98 18.94; 1.30 2.16 18.71; 0.49 4.01 18.49; 4.95 0.73 18.28; 2.40 0.37 18.42; 4.93 6.36 18.26; 2.50 6.50 17.81; 2.79 2.84 17.45; 3.81 4.71 17.61; 4.56 8.90 17.25; 0.96 10.31 17.84; 4.05 4.67 6.00; 2.38 4.68 8.30; 3.25 6.11 10.58; 4.17 4.68 12.78; 2.53 4.67 14.88; 4.05 7.49 6.00; 2.38 7.49 8.30; 3.21 8.92 10.63; 4.00 7.53 12.96; 2.24 7.06 16.04; 1.53 6.08 6.00; 4.90 6.09 8.30; 0.68 7.52 10.59; 1.58 6.13 12.82; 4.94 6.05 15.07; 4.05 10.30 6.00; 2.38 10.31 8.30; 3.23 0.44 10.62; 4.06 10.27 13.03; 2.29 10.24 15.21; 1.53 8.89 6.00; 4.90 8.90 8.30; 0.69 10.30 10.67; 1.49 8.87 12.99; 4.78 8.76 15.44; 4.05 1.86 6.00; 2.38 1.87 8.30; 3.25 3.25 10.56; 4.08 1.86 12.94; 2.68 2.09 15.76; 1.53 0.46 6.00; 4.90 0.46 8.30; 0.71 1.84 10.60; 1.59 0.46 12.97; 5.00 0.55 15.21; 1.53 3.27 6.00; 4.90 3.27 8.30; 0.75 4.67 10.56; 1.61 3.22 12.81; 0.09 3.31 15.10"}, "run_times": ["structure search with the learned potential PET-MAD and D3 (160 atoms): 436 s on 16 vCPUs (AMD EPYC).", "r²SCAN+rVV10 relaxation of the stack in our DFT code (160 atoms): 645 s on 32 vCPUs (AMD EPYC).", "r²SCAN+rVV10 gating of the stack with frozen ions in our DFT code (160 atoms): 764 s on 32 vCPUs (AMD EPYC).", "r²SCAN+rVV10 gating of the stack with relaxed ions in our DFT code (160 atoms): 2,836 s on 60 vCPUs (Intel Xeon).", "r²SCAN+rVV10 dielectric response of the bulk crystal in our DFT code (24 atoms): 160 s on 16 vCPUs (AMD EPYC)."]}